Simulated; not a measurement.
{"formula": "BaPrAlSe4", "space_group": "P2_1/m", "property": "band gap", "method": {"name": "HSE06, without phonons or spin–orbit coupling", "program": "our DFT code", "known_error": "In our tests on six semiconductors with 4f electrons in the core, HSE06's gap was narrower than the measured one, mostly an edge of absorption, by 0.35 eV on average and by up to 0.6."}, "notes": ["HSE06's band edges were sought on its k-mesh, at points where the ground state's bands lie at or near their edges, and where its own levels pointed to a narrower gap. So a place that symmetry doesn't fix is usually taken from those bands, and is only rough.", "Real 4f levels can lie within the gap, and absorb light below it.", "Coordinates of k are in the reciprocal axes of the conventional cell.", "The remaining notes are on the crystal's structure and ground state.", "Pr is calculated as trivalent, with its 4f electrons held in the core, so their moment and levels are left out. Its PAW file is pslibrary's, regenerated with an added f projector that was set by agreement with VASP."], "structure": {"cell": {"a": 6.876, "b": 6.961, "c": 8.771, "beta": 107.92}, "sites": [["Ba", "2e", 0.2435, 0.25, 0.4363], ["Pr", "2e", 0.2725, 0.25, 0.9455], ["Al", "2e", 0.7253, 0.25, 0.8151], ["Se", "2e", 0.9185, 0.25, 0.6352], ["Se", "2e", 0.9264, 0.25, 0.0853], ["Se", "4f", 0.4902, 0.5086, 0.7672]], "relaxed_in": "r²SCAN+rVV10", "starting_structure": "a calculated one from the Alexandria database"}, "values": {"band_gap_eV": 1.98, "gap_type": "indirect", "valence_top_at": "Γ", "conduction_bottom_at": "zone-boundary point k = (0.5, 0, 0)", "least_direct_gap_eV": 2.26, "least_direct_gap_at": "near k = (0.43, 0, −0.01)"}, "ground_state": {"method": "r²SCAN+rVV10", "program": "our DFT code", "energy_above_hull_meV_per_atom": 12, "band_gap_eV": 1.57, "magnetic_order_without_4f_moments": "none"}, "run_times": {"this_property": ["Our DFT code, HSE06 single point with band energies (14 atoms, 24 k-points, bands at 3 k-points): 3.9 min on 16 vCPUs (Intel Xeon)."]}}